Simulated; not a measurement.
{"series": "recombinative desorption, as the cover of the other sites changes (reaction: Cl* + H* → HCl(g); crystal: Si₀.₂₅Ge₀.₇₅; face: (001)-2×1; at the two atoms of one dimer (Si–Cl and Si–H))", "what_changes": "the cover of the other sites", "about": "These values are gathered from the members' own records, and the series may have further members that aren't given here. A pair of members is compared in the methods that have both. The methods disagree on it if two put it in opposite orders, each by more than any stated margin, and it's otherwise too close to tell if one is within that margin. Signs are counted likewise. A percentage is null where the mean size is within the margin. Agreement between methods doesn't show that they're right.", "quantities": [{"quantity": "the largest rise on the whole way from the reactants to the products, any desorption included, in eV", "methods_and_checks": [{"for": ["H"], "about": "Plane-wave PAW DFT on slabs in the DFT code, with no zero-point terms. A learned potential proposed the structures, r²SCAN+rVV10 converged them, and any other method is a single point on those. This sort of step missed our check against measurements. Against 6 measured barriers to the desorption of H₂ from Si, Ge and diamond, and of HCl and HBr from Ge, with zero-point terms added and the lowest of our mechanisms for each, r²SCAN+rVV10 was off by 0.33 eV on average (15% of their mean size), and too high in 4. On the same structures the error was 0.34 eV (15%) in HSE06-D3(BJ), 0.43 eV (19%) in rev-vdW-DF2, 0.49 eV (21%) in RPBE. Of 8 differences over 0.3 eV between those cases, r²SCAN+rVV10 had the right sign in 8, and was off by 0.63 eV (39%) on average. Most of the references rest on desorption peaks with an assumed prefactor, and are uncertain by about 15%. The largest misses, on diamond, are each for one mechanism. RPBE has no dispersion term, so can put a state that dispersion binds, as it does a large adsorbed molecule, far too high. The methods' agreement is therefore also counted without it. A value “on a cluster” is a hybrid's on the slab, corrected to the named method on a cluster that is cut from it, and so isn't independent of that hybrid's."}, {"for": ["none"], "about": "Plane-wave PAW DFT on slabs in the DFT code, with no zero-point terms. A learned potential proposed the structures, r²SCAN+rVV10 converged them, and any other method is a single point on those. This sort of step missed our check against measurements. Against 6 measured barriers to the desorption of H₂ from Si, Ge and diamond, and of HCl and HBr from Ge, with zero-point terms added and the lowest of our mechanisms for each, r²SCAN+rVV10 was off by 0.33 eV on average (15% of their mean size), and too high in 4. On the same structures the error was 0.34 eV (15%) in HSE06-D3(BJ), 0.43 eV (19%) in rev-vdW-DF2, 0.49 eV (21%) in RPBE. Of 8 differences over 0.3 eV between those cases, r²SCAN+rVV10 had the right sign in 8, and was off by 0.63 eV (39%) on average. Most of the references rest on desorption peaks with an assumed prefactor, and are uncertain by about 15%. The largest misses, on diamond, are each for one mechanism. RPBE has no dispersion term, so can put a state that dispersion binds, as it does a large adsorbed molecule, far too high. The methods' agreement is therefore also counted without it."}], "members": [{"member": "H", "r²SCAN+rVV10": 3.01, "HSE06-D3(BJ)": 2.96, "rev-vdW-DF2": 2.7, "RPBE": 2.42, "ωB97M-V on a cluster": 3.09}, {"member": "none", "note": "No saddle was found. Its own record lists a doubt.", "r²SCAN+rVV10": 2.88, "HSE06-D3(BJ)": 2.79, "rev-vdW-DF2": 2.56, "RPBE": 2.24}], "agreement": {"margin": 0.03, "all methods but RPBE and ωB97M-V on a cluster": {"on_each_member's_sign": {"agree": 2, "disagree": 0}, "on_each_pair's_order": {"agree": 1, "disagree": 0}}, "all methods": {"on_each_member's_sign": {"agree": 2, "disagree": 0}, "on_each_pair's_order": {"agree": 1, "disagree": 0}}, "HSE06-D3(BJ) against r²SCAN+rVV10": {"on_each_member's_sign": {"agree": 2, "disagree": 0}, "on_each_pair's_order": {"agree": 1, "disagree": 0}, "mean_difference": -0.07, "mean_absolute_difference_as_percent_of_the_mean_size": 2.4, "mean_absolute_difference_in_changes_between_members_as_percent_of_their_mean_size": 30.8}, "rev-vdW-DF2 against r²SCAN+rVV10": {"on_each_member's_sign": {"agree": 2, "disagree": 0}, "on_each_pair's_order": {"agree": 1, "disagree": 0}, "mean_difference": -0.315, "mean_absolute_difference_as_percent_of_the_mean_size": 10.7, "mean_absolute_difference_in_changes_between_members_as_percent_of_their_mean_size": 7.7}, "RPBE against r²SCAN+rVV10": {"on_each_member's_sign": {"agree": 2, "disagree": 0}, "on_each_pair's_order": {"agree": 1, "disagree": 0}, "mean_difference": -0.615, "mean_absolute_difference_as_percent_of_the_mean_size": 20.9, "mean_absolute_difference_in_changes_between_members_as_percent_of_their_mean_size": 38.5}}}, {"quantity": "the reaction energy, in eV", "methods_and_checks": [{"for": ["H"], "about": "Plane-wave PAW DFT on slabs in the DFT code, with no zero-point terms. A learned potential proposed the structures, r²SCAN+rVV10 converged them, and any other method is a single point on those. This sort of step missed our check against measurements. Against 6 measured barriers to the desorption of H₂ from Si, Ge and diamond, and of HCl and HBr from Ge, with zero-point terms added and the lowest of our mechanisms for each, r²SCAN+rVV10 was off by 0.33 eV on average (15% of their mean size), and too high in 4. On the same structures the error was 0.34 eV (15%) in HSE06-D3(BJ), 0.43 eV (19%) in rev-vdW-DF2, 0.49 eV (21%) in RPBE. Of 8 differences over 0.3 eV between those cases, r²SCAN+rVV10 had the right sign in 8, and was off by 0.63 eV (39%) on average. Most of the references rest on desorption peaks with an assumed prefactor, and are uncertain by about 15%. The largest misses, on diamond, are each for one mechanism. RPBE has no dispersion term, so can put a state that dispersion binds, as it does a large adsorbed molecule, far too high. The methods' agreement is therefore also counted without it. A value “on a cluster” is a hybrid's on the slab, corrected to the named method on a cluster that is cut from it, and so isn't independent of that hybrid's."}, {"for": ["none"], "about": "Plane-wave PAW DFT on slabs in the DFT code, with no zero-point terms. A learned potential proposed the structures, r²SCAN+rVV10 converged them, and any other method is a single point on those. This sort of step missed our check against measurements. Against 6 measured barriers to the desorption of H₂ from Si, Ge and diamond, and of HCl and HBr from Ge, with zero-point terms added and the lowest of our mechanisms for each, r²SCAN+rVV10 was off by 0.33 eV on average (15% of their mean size), and too high in 4. On the same structures the error was 0.34 eV (15%) in HSE06-D3(BJ), 0.43 eV (19%) in rev-vdW-DF2, 0.49 eV (21%) in RPBE. Of 8 differences over 0.3 eV between those cases, r²SCAN+rVV10 had the right sign in 8, and was off by 0.63 eV (39%) on average. Most of the references rest on desorption peaks with an assumed prefactor, and are uncertain by about 15%. The largest misses, on diamond, are each for one mechanism. RPBE has no dispersion term, so can put a state that dispersion binds, as it does a large adsorbed molecule, far too high. The methods' agreement is therefore also counted without it."}], "members": [{"member": "H", "r²SCAN+rVV10": 3.01, "HSE06-D3(BJ)": 2.96, "rev-vdW-DF2": 2.7, "RPBE": 2.42, "ωB97M-V on a cluster": 3.09}, {"member": "none", "note": "Its own record lists a doubt.", "r²SCAN+rVV10": 2.88, "HSE06-D3(BJ)": 2.79, "rev-vdW-DF2": 2.56, "RPBE": 2.24}], "agreement": {"margin": 0.03, "all methods but RPBE and ωB97M-V on a cluster": {"on_each_member's_sign": {"agree": 2, "disagree": 0}, "on_each_pair's_order": {"agree": 1, "disagree": 0}}, "all methods": {"on_each_member's_sign": {"agree": 2, "disagree": 0}, "on_each_pair's_order": {"agree": 1, "disagree": 0}}, "HSE06-D3(BJ) against r²SCAN+rVV10": {"on_each_member's_sign": {"agree": 2, "disagree": 0}, "on_each_pair's_order": {"agree": 1, "disagree": 0}, "mean_difference": -0.07, "mean_absolute_difference_as_percent_of_the_mean_size": 2.4, "mean_absolute_difference_in_changes_between_members_as_percent_of_their_mean_size": 30.8}, "rev-vdW-DF2 against r²SCAN+rVV10": {"on_each_member's_sign": {"agree": 2, "disagree": 0}, "on_each_pair's_order": {"agree": 1, "disagree": 0}, "mean_difference": -0.315, "mean_absolute_difference_as_percent_of_the_mean_size": 10.7, "mean_absolute_difference_in_changes_between_members_as_percent_of_their_mean_size": 7.7}, "RPBE against r²SCAN+rVV10": {"on_each_member's_sign": {"agree": 2, "disagree": 0}, "on_each_pair's_order": {"agree": 1, "disagree": 0}, "mean_difference": -0.615, "mean_absolute_difference_as_percent_of_the_mean_size": 20.9, "mean_absolute_difference_in_changes_between_members_as_percent_of_their_mean_size": 38.5}}}]}